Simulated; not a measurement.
{"formula": "CeInCl4", "space_group": "C2/c", "property": "electric field gradients and quadrupole couplings", "method": {"name": "r²SCAN+U (U = 1 eV on Ce)", "program": "dft", "known_error": "In our tests on 74 crystals, none a known magnet or with a U, 83 quadrupole couplings lay typically 10% from the measured ones, but small ones can be far off, and in four salts with nearly degenerate d orbitals Fe's Mössbauer splittings were mostly 1.6 to 3 times too large."}, "notes": ["The gradients are for atoms at rest. Vzz is the tensor's principal value of largest size. A coupling is the size of eQVzz/h, for the isotope's tabulated quadrupole moment Q (Stone, IAEA, INDC(NDS)-0833, 2021). A site's number counts its element's sites in the structure's order.", "Spin–orbit coupling is left out, which can move the gradients at and beside Ce and In. In our tests it moved some heavy elements' by next to nothing, and Bi's in Bi₂Se₃ by over half.", "The gradients are those of the magnetic state, whose order, uneven filling of the orbitals or slight distortion can give a site a gradient or an asymmetry that the structure's symmetry forbids. Where it makes a site's atoms differ, the largest is given. An NQR line leaves out the hyperfine field of that order, which would split it.", "The remaining notes are on the crystal's structure and ground state.", "In our tests on UO₂, CeO₂ and CeF₃, the gap in r²SCAN+U was about 1 to 3 eV too narrow (against the measured gaps in Chen and Kaltsoyannis, J. Phys. Chem. C 126, 11426, 2022; Lukens et al., Chemical Science, 2023; and Itoh et al., Journal of Luminescence, 2009).", "r²SCAN+U can choose the wrong magnetic order, or give one to a crystal that really has none."], "caution": "The crystal's structure or ground state is in some doubt; see the notes after the results.", "structure": {"cell": {"a": 16.633, "b": 6.813, "c": 7.367, "beta": 107.57}, "sites": [["Ce", "4c", 0.25, 0.25, 0], ["In", "4e", 0, 0.2371, 0.25], ["Cl", "8f", 0.0963, 0.0892, 0.9689], ["Cl", "8f", 0.1882, 0.417, 0.6376]], "relaxed_in": "r²SCAN+U (U = 1 eV on Ce)", "starting_structure": "a calculated one from the Alexandria database"}, "values": {"sites": {"Ce": {"Vzz_1e21_V_per_m2": null}, "In": {"Vzz_1e21_V_per_m2": -4.45, "asymmetry": 0.2, "isotope": "115In", "quadrupole_coupling_size_MHz": 83.2, "highest_NQR_line_MHz": 13.8}, "Cl1": {"Vzz_1e21_V_per_m2": -4.46, "asymmetry": 0.7, "Vzz_axis": "at 88° to its shortest bond (to Ce)", "isotope": "35Cl", "quadrupole_coupling_size_MHz": 8.81, "highest_NQR_line_MHz": 4.75}, "Cl2": {"Vzz_1e21_V_per_m2": 4.06, "asymmetry": 0.6, "Vzz_axis": "at 25° to its shortest bond (to Ce)", "isotope": "35Cl", "quadrupole_coupling_size_MHz": 8.03, "highest_NQR_line_MHz": 4.25}}}, "ground_state": {"method": "r²SCAN+U", "program": "dft", "energy_above_hull_meV_per_atom": 50, "magnetic_order": "antiferromagnetic", "kind_of_order_is_decided_in_this_method": false}, "notes_on_the_results": {"notes": ["In 10²¹ V/m², Vzz comes out as −7.34 (asymmetry 0.50) at Ce. That isn't given as a value, since the f shell may be partly filled, and this calculation can't be relied on for which of its orbitals are filled.", "By Löwdin's projections, Cl1's p orbital along the axis of Vzz holds 1.89 electrons, and the two across it 1.78 each on average; Cl2's p orbital along the axis of Vzz holds 1.75 electrons, and the two across it 1.85 each on average. These counts move charge from anions to cations, so they compare only between sites with like neighbours, and to about 0.03 electron. In our tests an imbalance of under 0.2 electron followed the gradient poorly.", "The remaining notes are on the crystal's structure and ground state.", "The magnetic order is undecided, since the lowest states are too close to rank with confidence.", "The gap depends on the order: in r²SCAN+U and on the same k-points, another state, with a net moment of 1.0 μB per formula unit, has a gap that is 0.08 eV narrower.", "The electrons with a U may settle in several states, and this is the lowest that a search found in this cell."]}, "run_times": {"this_property": ["r²SCAN+U single point with electric field gradients (12 atoms, 100 k-points, spin-polarised): 2.3 min on 16 vCPUs (Intel Xeon).", "r²SCAN+U single point (12 atoms, 100 k-points, spin-polarised): 83 s on 16 vCPUs (Intel Xeon).", "Together these used 59 vCPU-minutes."]}}